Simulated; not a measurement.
{"material": "CoAl(110) on Y-ended YB₂(0001) (aluminium diboride structure)", "family": "metal films on borides", "design": {"metal": "CoAl(110)", "substrate": "YB2(0001):Y"}, "interface": "CoAl(110) on Y-ended YB₂(0001) (aluminium diboride structure)", "metal_structure": "caesium chloride", "model": "A clean film on a clean face, at 0 K. It is strained to a common cell with at least six of its atoms to a layer, and never to a smaller one or a multiple of that, even where the two lattices match, so it usually meets the face at many different sites. The work of adhesion is the work to part them, or twice the metal's surface energy if that is less. The contact angle follows from it by the Young–Dupré equation.", "method": "r²SCAN+rVV10 with PAW at 450 eV, in the DFT code. The learned potential PET-MAD searched for the face's reconstruction and the film's placing, and DFT relaxed the lowest that it found, with the ceramic's lower half held and the film's outer layers rigid. There is no dipole correction. Each material's crystal and surface energy, and an insulator's band edges, were calculated once beforehand, and aren't among this design's timed runs.", "check_against_measurements": {"summary": "The work of adhesion was compared with published wetting, mostly read at second hand (Samsonov 1973, Passerone 2006 and 2007, and others). Nearly all is of liquid drops, whose works were divided by 0.78, the median ratio of the liquids' measured tensions to the calculated surface energies. On 18 pairs, changes were 1.21 J/m² off, against 1.36 for predicting none. All 18 were calculated to wet fully, though 13 were measured at over 90°, perhaps on oxidised faces. Each value is then twice the metal's surface energy, whatever the substrate. With one disputed pair, Cu on TiB₂, the method is no better than predicting no change. The height is unchecked. Those pairs are all on TiB₂, ZrB₂ and HfB₂, so the other borides are unchecked, as are films of Sb, Bi and compounds.", "properties": {"work of adhesion": {"bar": "missed, with an error in a change of 1.21 J/m² where at most 0.45 was allowed, and 55% of signs right where 80% were needed", "least_change_taken_as_resolved": "1.3 J/m²"}}}, "warnings": ["This face's ending names its highest atoms, or an ionic crystal's highest cation, which needn't make up its whole outer plane.", "The film is perfectly ordered, and none of its elements is let gather at a face. Its contact angle is only formal."], "work_of_adhesion_J_per_m2": 3.26, "work_to_part_J_per_m2": 3.26, "work_to_part_before_sides_relax_J_per_m2": 3.38, "work_to_part_by_PET_MAD_J_per_m2": 2.74, "given_back_as_sides_relax_J_per_m2": {"film": 0.1, "ceramic": 0.01}, "contact_angle_degrees": 77, "metal_surface_energy_J_per_m2": 2.67, "ceramic_surface_energy_mean_of_both_faces_J_per_m2": 3.16, "first_layer_above_highest_ceramic_atom_angstrom": 2.61, "first_layer_to_nearest_ceramic_atom": {"Al–B": {"least_angstrom": 4.5, "mean_angstrom": 4.53, "film_atoms": 4, "film_atoms_near_the_least": 4, "near_means_within_angstrom": 0.35}, "Al–Y": {"least_angstrom": 3.04, "mean_angstrom": 3.08, "film_atoms": 4, "film_atoms_near_the_least": 4, "near_means_within_angstrom": 0.35}, "Co–B": {"least_angstrom": 4.5, "mean_angstrom": 4.65, "film_atoms": 4, "film_atoms_near_the_least": 4, "near_means_within_angstrom": 0.35}, "Co–Y": {"least_angstrom": 2.69, "mean_angstrom": 2.78, "film_atoms": 4, "film_atoms_near_the_least": 4, "near_means_within_angstrom": 0.35}}, "in_the_top_angstrom_of_a_cell_of_the_bare_face": "1 Y", "area_angstrom2": 47.0, "film_principal_strains": [0.0334, 0.0125], "angle_as_laid_between_film_shortest_in_plane_bond_and_face_shortest_repeat_degrees": 25.3, "k_mesh": [5, 3, 1], "crystals": ["YB₂ is indexed in P6/mmm, with a = 3.294 Å, c = 3.857 Å, as DFT relaxed it. It started from the Crystallography Open Database's entry 1510853, which PET-MAD relaxed first.", "CoAl is indexed in Pm-3m, with a = 2.818 Å, as DFT relaxed it. It started from the Materials Project's entry mp-284, which PET-MAD relaxed first."], "structure_relaxed_by_PET_MAD": {"cell_angstrom": [[-4.942, 2.853, 0.0], [-1.647, -8.559, 0.0], [0.0, 0.0, 29.079]], "elements": ["B", "B", "B", "B", "B", "B", "B", "B", "B", "B", "Y", "Y", "Y", "Y", "Y", "B", "B", "B", "B", "B", "B", "B", "B", "B", "B", "Y", "Y", "Y", "Y", "Y", "B", "B", "B", "B", "B", "B", "B", "B", "B", "B", "Y", "Y", "Y", "Y", "Y", "Al", "Al", "Al", "Al", "Co", "Co", "Co", "Co", "Al", "Al", "Al", "Al", "Co", "Co", "Co", "Co", "Al", "Al", "Al", "Al", "Co", "Co", "Co", "Co", "Al", "Al", "Al", "Al", "Co", "Co", "Co", "Co"], "positions_angstrom": [[-1.65, -6.657, 5.5], [-4.944, -0.951, 5.5], [-3.297, -3.804, 5.5], [-3.297, 1.902, 5.5], [-1.65, -0.951, 5.5], [-4.939, -4.755, 5.5], [-3.292, -1.902, 5.5], [-1.645, -4.755, 5.5], [-3.292, -7.608, 5.5], [-4.939, 0.951, 5.5], [-3.294, -5.706, 7.255], [-1.647, -2.853, 7.255], [-4.942, -2.853, 7.255], [-6.589, -5.706, 7.255], [-3.294, 0.0, 7.255], [-1.647, -6.657, 9.24], [-4.942, -0.951, 9.24], [-3.294, -3.804, 9.24], [-3.294, 1.902, 9.24], [-1.647, -0.951, 9.24], [-4.942, -4.755, 9.24], [-3.294, -1.902, 9.24], [-1.647, -4.755, 9.24], [-1.647, 0.951, 9.24], [-4.942, 0.951, 9.24], [-3.296, -5.705, 11.155], [-1.649, -2.852, 11.152], [-4.944, -2.854, 11.154], [-0.002, 0.001, 11.153], [-3.296, 0.0, 11.157], [-1.652, -6.654, 13.103], [-4.94, -0.951, 13.105], [-3.296, -3.806, 13.105], [-3.292, 1.901, 13.113], [-1.652, -0.949, 13.1], [-4.94, -4.755, 13.102], [-3.296, -1.899, 13.106], [-1.65, -4.758, 13.104], [-1.651, 0.954, 13.114], [-4.94, 0.948, 13.098], [-3.291, -5.687, 15.017], [-1.637, -2.842, 14.96], [-4.95, -2.869, 14.974], [-0.003, -0.01, 14.95], [-3.303, -0.008, 15.024], [-5.205, -6.308, 17.624], [-7.28, -9.861, 17.629], [-7.725, -4.849, 17.633], [-9.773, -8.432, 17.629], [-5.446, -3.832, 17.584], [-7.482, -7.346, 17.522], [-7.877, -2.344, 17.666], [-5.022, -8.811, 17.695], [-4.209, -4.512, 19.591], [-6.278, -8.07, 19.588], [-6.66, -3.095, 19.593], [-8.71, -6.667, 19.592], [-6.465, -5.588, 19.641], [-8.521, -9.147, 19.637], [-8.936, -4.158, 19.634], [-6.054, -10.582, 19.635], [-5.229, -6.3, 21.586], [-7.288, -9.866, 21.586], [-7.7, -4.873, 21.586], [-9.759, -8.44, 21.586], [-5.435, -3.803, 21.586], [-7.494, -7.37, 21.586], [-7.906, -2.377, 21.586], [-5.023, -8.796, 21.586], [-4.2, -4.517, 23.579], [-6.259, -8.083, 23.579], [-6.67, -3.09, 23.579], [-8.73, -6.656, 23.579], [-6.465, -5.586, 23.579], [-8.524, -9.153, 23.579], [-8.936, -4.16, 23.579], [-6.053, -10.58, 23.579]]}, "structure_relaxed_by_DFT": {"cell_angstrom": [[-4.942, 2.853, 0.0], [-1.647, -8.559, 0.0], [0.0, 0.0, 29.079]], "elements": ["B", "B", "B", "B", "B", "B", "B", "B", "B", "B", "Y", "Y", "Y", "Y", "Y", "B", "B", "B", "B", "B", "B", "B", "B", "B", "B", "Y", "Y", "Y", "Y", "Y", "B", "B", "B", "B", "B", "B", "B", "B", "B", "B", "Y", "Y", "Y", "Y", "Y", "Al", "Al", "Al", "Al", "Co", "Co", "Co", "Co", "Al", "Al", "Al", "Al", "Co", "Co", "Co", "Co", "Al", "Al", "Al", "Al", "Co", "Co", "Co", "Co", "Al", "Al", "Al", "Al", "Co", "Co", "Co", "Co"], "positions_angstrom": [[-1.65, -6.657, 5.5], [-4.944, -0.951, 5.5], [-3.297, -3.804, 5.5], [-3.297, 1.902, 5.5], [-1.65, -0.951, 5.5], [-4.939, -4.755, 5.5], [-3.292, -1.902, 5.5], [-1.645, -4.755, 5.5], [-3.292, -7.608, 5.5], [-4.939, 0.951, 5.5], [-3.294, -5.706, 7.255], [-1.647, -2.853, 7.255], [-4.942, -2.853, 7.255], [-6.589, -5.706, 7.255], [-3.294, 0.0, 7.255], [-1.647, -6.657, 9.24], [-4.942, -0.951, 9.24], [-3.294, -3.804, 9.24], [-3.294, 1.902, 9.24], [-1.647, -0.951, 9.24], [-4.942, -4.755, 9.24], [-3.294, -1.902, 9.24], [-1.647, -4.755, 9.24], [-1.647, 0.951, 9.24], [-4.942, 0.951, 9.24], [-3.296, -5.707, 11.154], [-1.649, -2.855, 11.151], [-4.943, -2.856, 11.153], [-0.001, -0.002, 11.148], [-3.296, -0.002, 11.152], [-1.651, -6.658, 13.099], [-4.944, -0.958, 13.115], [-3.297, -3.807, 13.108], [-3.295, 1.898, 13.12], [-1.654, -0.954, 13.096], [-4.943, -4.757, 13.099], [-3.3, -1.906, 13.115], [-1.65, -4.759, 13.107], [-1.653, 0.95, 13.121], [-4.945, 0.946, 13.097], [-3.286, -5.69, 14.972], [-1.637, -2.838, 14.942], [-4.959, -2.885, 14.963], [-0.006, -0.013, 14.917], [-3.308, -0.01, 14.978], [-5.205, -6.304, 17.594], [-7.277, -9.858, 17.606], [-7.719, -4.849, 17.605], [-9.768, -8.431, 17.61], [-5.445, -3.826, 17.55], [-7.478, -7.348, 17.5], [-7.877, -2.342, 17.618], [-5.019, -8.81, 17.652], [-4.204, -4.508, 19.546], [-6.272, -8.066, 19.544], [-6.657, -3.091, 19.548], [-8.705, -6.662, 19.548], [-6.461, -5.584, 19.593], [-8.516, -9.141, 19.594], [-8.932, -4.153, 19.582], [-6.052, -10.578, 19.59], [-5.226, -6.295, 21.537], [-7.285, -9.862, 21.537], [-7.697, -4.869, 21.537], [-9.756, -8.435, 21.537], [-5.432, -3.799, 21.537], [-7.491, -7.365, 21.537], [-7.902, -2.372, 21.537], [-5.02, -8.792, 21.537], [-4.196, -4.512, 23.53], [-6.255, -8.079, 23.53], [-6.667, -3.086, 23.53], [-8.726, -6.652, 23.53], [-6.461, -5.582, 23.53], [-8.52, -9.148, 23.53], [-8.932, -4.156, 23.53], [-6.049, -10.575, 23.53]]}, "run_times": ["search of a film's placings with PET-MAD (77 atoms): 35 s on 16 vCPUs (AMD EPYC).", "r²SCAN+rVV10 relaxation of a slab, 5 runs (32 to 77 atoms): 37 to 133 s each on 16 vCPUs (AMD EPYC, Intel Xeon)."]}